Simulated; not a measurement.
{"step": "Hf(HCl)(NH)Cl3* → Hf(NH)Cl3* + HCl*", "face": "HfN(100)", "about": "Part of a network of reactions for the thermal atomic layer deposition of HfN on itself. The slab was cut from the crystal at rev-vdW-DF2's lattice (a = 4.529 Å), and is 6.9 Å thick, with its lowest 50% of atoms held and Hf and N outermost. In rev-vdW-DF2 it had the lowest surface energy of 6 endings with the film's own formula, of 6 low-index faces that aren't polar, each in its smallest cell. In rev-vdW-DF2's tests of this slab with Cl, CO and an adatom, a finer k-mesh than the energies' moved an energy of adsorption by up to 0.02 eV (1.1%), a wider cell (where the site was the same) by 0.01 eV (0.6%), and more held layers by 0.07 eV (3.0%), where the percentages are of those energies' mean size. Its low work function can bring the program's warning of density in the vacuum, but 7.5 Å more vacuum moved the energies of NH₃, NH₂ and Br by at most 0.001 eV (0.1% of their binding). Vibrations are taken on a rigid slab, so by the reduced mass the stretch of a bond to one of its N, other than H's, can be a quarter or more too low.", "method": "Plane-wave PAW DFT in our DFT code. rev-vdW-DF2 made the structures and vibrations, from starts that learned potentials proposed, and r²SCAN+rVV10, optB88-vdW and RPBE are single points on those structures. optB88-vdW is close kin to rev-vdW-DF2, so their agreement shows little, and RPBE has no dispersion, so it binds large fragments too weakly. A star marks what is adsorbed. Each fragment is alone in its cell on a clean face, where a film that grows is crowded and rough. Energies are electronic, with no zero-point energy unless they say so. The slab is Hf40N40, with its lowest 40 atoms held, in a cell of 1.03 nm² by 27.5 Å, with a dipole correction. Its k-mesh is 2×2 shifted for structures and 3×3 for energies, which are extrapolated from a Gaussian smearing of 0.2 eV. Each energy had a search for lower electronic states. rev-vdW-DF2's also tested for a magnet, and the other methods have spin only where it found one. Wavenumbers are with the slab held still, so by the reduced mass the stretch of a bond to one of its atoms is too low, by up to about half where that atom is much the lighter. Reactants and products are each at their lowest found, and apart, from runs that aren't among those timed here. Atoms count as bonded within 1.22 times the sum of their covalent radii plus 0.1 Å, and hollows of different stacking aren't told apart.", "search": "The learned potential PET-MAD began 18 scans and 40 guesses with the bonds half made, and refined the lowest, which it also tried at 24 other places. Another learned potential climbed from 32 copies of the lowest tops. DFT tried 4 of the lowest paths, and a lower one may exist. Moves between sites and conformers are taken to be faster than the step. One calculator jumped between all these structures, which is the likely cause of any warning on its trajectory's energy.", "known_errors": ["Against 15 barriers of small molecules on Ru, Rh, Ir and NiAl, derived from measurements (three are those of functionals that match molecular beams, one of them RPBE), the mean absolute error was 0.41 eV (46% of the mean size) in rev-vdW-DF2, 0.50 (55%) in r²SCAN+rVV10, 0.35 (39%) in optB88-vdW and 0.16 (18%) in RPBE. On average rev-vdW-DF2 put the 7 from the gas 0.56 eV (77%) too low, the 5 splittings on the surface 0.29 eV (31%) too low and the 3 recombinations 0.28 eV (22%) too high. In rev-vdW-DF2, 29 differences between them of over 0.2 eV (0.87 on average) were 58% off, and 86% had the right sign. So rev-vdW-DF2 missed our pass mark (0.2 eV and 25%, with differences under 50% off and 85% right in sign). RPBE met it. Trends between faces are barely tested. No measured case had a halogen, a precursor or a large ligand, or was on Mo or a silicide.", "In all 26 whole reactions that were checked against tabulated enthalpies (of metal halides, carbonyls and RuO₄), all four methods put the way from the gaseous precursor to the film too far uphill, by a mean 1.6 to 1.9 eV a molecule (47% to 57% of the mean size). Their spread doesn't show this error, and how it's shared among the steps is unknown.", "A random 162 steps were searched again on PET-MAD alone, about three times as hard and from another seed. In rev-vdW-DF2 its top was over 0.1 eV lower (about 14% of a typical barrier) in 24, and that much higher in 11. Only 10 of the lower ones were converged saddles that lead to the products, and those were at most 0.5 eV lower.", "As a test of the program alone, VASP made r²SCAN+rVV10 single points on the same structures for 1099 steps of smaller fragments without spin. Its barriers differed from our DFT code's by a mean 0.004 eV (0.6% of their mean size), and by at most 0.03."], "outcome": "On the lowest proposed path DFT couldn't converge this step's saddle, so the barrier is only an estimate, which may be too high or too low. The top is no stationary point: DFT relaxed it with its reacting coordinates held where PET-MAD's path was highest, and with springs on any other bond within the adsorbate that was about to part. Its distances from the slab were held too, as a first relaxation slid away from that point or was otherwise unsound. ", "in_rev-vdW-DF2": {"apart": {"Hf(HCl)(NH)Cl3*": "Hf to 4 Hf and 1 N; Cl to 1 Hf (×3); N to 1 Hf", "Hf(NH)Cl3*": "Hf to 4 Hf and 1 N; Cl to 1 Hf (×3); N to 1 Hf"}, "at_the_top": {"bonds_to_the_slab_Å": {"Hf1–N(s)": [2.08], "Hf1–Hf(s)": [3.07, 3.22, 3.23, 3.26], "Cl4–Hf(s)": [2.6], "Cl5–Hf(s)": [2.62], "Cl6–Hf(s)": [2.62], "N7–Hf(s)": [2.12]}, "own_bonds_Å": {"Cl2–H3": 1.3, "Hf1–Cl4": 2.59, "Hf1–Cl5": 2.52, "Hf1–Cl6": 2.52, "Hf1–N7": 1.99, "N7–H8": 1.02}, "bader_charge_e": -1.19, "bader_charges_e": {"Hf1": 2.06, "Cl2": -0.31, "H3": 0.28, "Cl4": -0.72, "Cl5": -0.71, "Cl6": -0.7, "N7": -1.45, "H8": 0.35}, "work_function_eV": {"clean": 2.87, "with_it": 3.94}, "d_band_centre_of_the_bonded_atoms_when_clean_eV": 1.44, "largest_move_of_a_slab_atom_Å": 0.26, "wavenumbers_cm-1": "41i 15 21 64 77 82 121 125 168 175 181 185 193 248 268 269 285 299 451 505 611 636 2697 3403", "structure_Å": "Hf1 0.00 0.00 2.18; Cl2 -4.03 0.33 5.10; H3 -3.31 0.06 4.05; Cl4 2.29 -1.15 2.58; Cl5 -1.02 -2.27 2.58; Cl6 1.23 2.16 2.57; N7 -1.76 0.94 2.21; H8 -2.22 1.60 2.84; Hf(s) 1.13 2.05 -0.04; Hf(s) 2.15 -1.08 -0.02; Hf(s) -2.03 1.01 0.11; Hf(s) -0.97 -2.13 -0.04; N(s) 0.05 -0.03 0.10"}}, "notes": ["HCl* has no energy, as it relaxed to Cl* + H*.", "Another path has a saddle in rev-vdW-DF2, at +0.41 eV from this top."], "doubts": ["Some of these results are doubtful; see the notes after them."], "notes_on_the_results": {"doubts": ["No minimum was found for HCl on this face, so the barrier leaves out the products. With HCl as a gas they lie 0.41 eV above the reactants in rev-vdW-DF2, and 0.16 eV above this top, so freeing it takes at least that much more."]}, "run_times": ["a search for a fragment's poses with the learned potential PET-MAD (88 atoms): 908 s on 16 vCPUs (Intel Xeon).", "a search for a step's saddles with the learned potential PET-MAD (88 atoms): 2,274 s on 16 vCPUs (AMD EPYC).", "rev-vdW-DF2 search for a saddle and its ends in our DFT code, with the learned potential PET-MAD choosing the steps, 4 runs (88 atoms): 465 to 4,804 s each on 16 vCPUs (AMD EPYC, Intel Xeon).", "rev-vdW-DF2 relaxation of a slab in our DFT code (80 atoms): 41 s on 16 vCPUs (AMD EPYC).", "rev-vdW-DF2 single point on a slab in our DFT code, with a search for lower electronic states, 3 runs (80 to 88 atoms): 36 to 578 s each on 16 vCPUs (AMD EPYC).", "r²SCAN+rVV10 single point on a slab in our DFT code, with a search for lower electronic states, 2 runs (80 to 88 atoms): 328 to 458 s each on 16 vCPUs (Intel Xeon).", "optB88-vdW single point on a slab in our DFT code, with a search for lower electronic states, 2 runs (80 to 88 atoms): 99 to 173 s each on 16 vCPUs (Intel Xeon).", "RPBE single point on a slab in our DFT code, with a search for lower electronic states, 2 runs (80 to 88 atoms): 116 to 127 s each on 16 vCPUs (Intel Xeon).", "searches for saddles and their ends with a learned potential, and not DFT (88 atoms): 30 s on one shared H100.", "rev-vdW-DF2 relaxation of a held top in our DFT code, with the learned potential PET-MAD choosing the steps (88 atoms): 171 s on 16 vCPUs (AMD EPYC).", "rev-vdW-DF2 force constants of an adsorbate by finite differences in our DFT code, 2 runs (88 atoms): 439 to 625 s each on 16 vCPUs (AMD EPYC, Intel Xeon)."]}